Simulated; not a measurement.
{"step": "Mo(HCl)NCl4* → MoNCl4* + HCl*", "face": "β-Mo₂N(001)", "about": "Part of a network of reactions for the thermal atomic layer deposition of Mo2N on itself. The slab was cut from the crystal at rev-vdW-DF2's lattice (a = 4.244, c = 7.987 Å), and is 10.3 Å thick, with its lowest 67% of atoms held and Mo and N outermost. In rev-vdW-DF2 it had the lowest surface energy of 12 endings with the film's own formula, of 8 low-index faces that aren't polar, each in its smallest cell. In rev-vdW-DF2's tests of this slab with Cl, CO and an adatom, a finer k-mesh than the energies' moved an energy of adsorption by up to 0.03 eV (1.3%), a wider cell (where the site was the same) by 0.01 eV (0.4%), and more held layers by 0.01 eV (0.6%), where the percentages are of those energies' mean size. In rev-vdW-DF2 3.5% of the bulk crystal's phonon modes are imaginary, down to 125i cm⁻¹, so it may distort, though this slab didn't. By that functional's static energies this ending would take up more N wherever the film is stable, so a lone fragment here binds to a face that would probably be partly covered. Vibrations are taken on a rigid slab, so by the reduced mass the stretch of a bond to one of its N, other than H's, can be a quarter or more too low. The film is taken to be this form of the crystal, though it may grow in another, or be amorphous.", "method": "Plane-wave PAW DFT in our DFT code. rev-vdW-DF2 made the structures and vibrations, from starts that learned potentials proposed, and r²SCAN+rVV10, optB88-vdW and RPBE are single points on those structures. optB88-vdW is close kin to rev-vdW-DF2, so their agreement shows little, and RPBE has no dispersion, so it binds large fragments too weakly. A star marks what is adsorbed. Each fragment is alone in its cell on a clean face, where a film that grows is crowded and rough. Energies are electronic, with no zero-point energy unless they say so. The slab is Mo72N36, with its lowest 72 atoms held, in a cell of 1.08 nm² by 30 Å, with a dipole correction. Its k-mesh is 2×2 shifted for structures and 3×3 shifted for energies, which are extrapolated from a Gaussian smearing of 0.2 eV. Each energy had a search for lower electronic states. rev-vdW-DF2's also tested for a magnet, and the other methods have spin only where it found one. Wavenumbers are with the slab held still, so by the reduced mass the stretch of a bond to one of its atoms is too low, by up to about half where that atom is much the lighter. Reactants and products are each at their lowest found, and apart, from runs that aren't among those timed here. Atoms count as bonded within 1.22 times the sum of their covalent radii plus 0.1 Å, and hollows of different stacking aren't told apart.", "search": "The learned potential PET-MAD began 18 scans and 40 guesses with the bonds half made, and refined the lowest, which it also tried at 24 other places. Another learned potential climbed from 32 copies of the lowest tops. DFT tried 2 of the lowest paths, and a lower one may exist. Moves between sites and conformers are taken to be faster than the step. One calculator jumped between all these structures, which is the likely cause of any warning on its trajectory's energy.", "known_errors": ["Against 15 barriers of small molecules on Ru, Rh, Ir and NiAl, derived from measurements (three are those of functionals that match molecular beams, one of them RPBE), the mean absolute error was 0.41 eV (46% of the mean size) in rev-vdW-DF2, 0.50 (55%) in r²SCAN+rVV10, 0.35 (39%) in optB88-vdW and 0.16 (18%) in RPBE. On average rev-vdW-DF2 put the 7 from the gas 0.56 eV (77%) too low, the 5 splittings on the surface 0.29 eV (31%) too low and the 3 recombinations 0.28 eV (22%) too high. In rev-vdW-DF2, 29 differences between them of over 0.2 eV (0.87 on average) were 58% off, and 86% had the right sign. So rev-vdW-DF2 missed our pass mark (0.2 eV and 25%, with differences under 50% off and 85% right in sign). RPBE met it. Trends between faces are barely tested. No measured case had a halogen, a precursor or a large ligand, or was on Mo or a silicide.", "In all 26 whole reactions that were checked against tabulated enthalpies (of metal halides, carbonyls and RuO₄), all four methods put the way from the gaseous precursor to the film too far uphill, by a mean 1.6 to 1.9 eV a molecule (47% to 57% of the mean size). Their spread doesn't show this error, and how it's shared among the steps is unknown.", "A random 162 steps were searched again on PET-MAD alone, about three times as hard and from another seed. In rev-vdW-DF2 its top was over 0.1 eV lower (about 14% of a typical barrier) in 24, and that much higher in 11. Only 10 of the lower ones were converged saddles that lead to the products, and those were at most 0.5 eV lower.", "As a test of the program alone, VASP made r²SCAN+rVV10 single points on the same structures for 1099 steps of smaller fragments without spin. Its barriers differed from our DFT code's by a mean 0.004 eV (0.6% of their mean size), and by at most 0.03."], "outcome": "On the lowest proposed path DFT couldn't converge this step's saddle, so the barrier is only an estimate, which may be too high or too low. The top is no stationary point: DFT relaxed it with its reacting coordinates held where PET-MAD's path was highest, and with springs on any other bond within the adsorbate that was about to part. ", "reaction_energy_eV": {"rev-vdW-DF2": -0.27, "r²SCAN+rVV10": -0.29, "optB88-vdW": -0.32, "RPBE": -0.81, "range": "0.54 eV, 128% of their mean size (0.05 eV without RPBE)", "signs": "agree"}, "in_rev-vdW-DF2": {"apart": {"Mo(HCl)NCl4*": "Mo to 4 Mo; Cl to 1 Mo (×4); N to 5 Mo", "MoNCl4*": "Mo to 4 Mo; Cl to 1 Mo (×3); N to 1 Mo", "HCl*": "Cl to 1 Mo"}, "at_the_top": {"bonds_to_the_slab_Å": {"Mo1–Mo(s)": [2.65, 2.97, 3.05, 3.32], "Cl4–Mo(s)": [2.51], "Cl5–Mo(s)": [2.5], "Cl6–Mo(s)": [2.51], "Cl7–Mo(s)": [2.45], "N8–Mo(s)": [2.12, 2.15, 2.18, 2.23, 2.27]}, "own_bonds_Å": {"Cl2–H3": 1.3, "Mo1–Cl4": 2.45, "Mo1–Cl5": 2.45, "Mo1–Cl6": 2.52, "Mo1–Cl7": 2.43, "Mo1–N8": 1.95}, "bader_charge_e": -2.31, "bader_charges_e": {"Mo1": 1.34, "Cl2": -0.29, "H3": 0.28, "Cl4": -0.56, "Cl5": -0.58, "Cl6": -0.57, "Cl7": -0.55, "N8": -1.38}, "work_function_eV": {"clean": 4.15, "with_it": 4.95}, "d_band_centre_of_the_bonded_atoms_when_clean_eV": -0.33, "largest_move_of_a_slab_atom_Å": 0.27, "wavenumbers_cm-1": "11i 25 45 52 67 90 126 146 148 155 177 180 199 204 207 222 243 277 299 309 358 409 642 2786", "structure_Å": "Mo1 0.00 0.00 1.82; Cl2 1.86 0.08 5.69; H3 2.34 -0.33 4.56; Cl4 -1.60 1.80 2.28; Cl5 1.74 -1.63 2.36; Cl6 1.71 1.79 2.27; Cl7 -1.72 -1.66 2.23; N8 0.29 0.24 -0.08; Mo(s) -1.34 -1.16 -0.14; Mo(s) 1.75 1.91 -0.24; Mo(s) -1.32 1.84 -0.21; Mo(s) 1.86 -1.28 -0.11; Mo(s) 0.20 0.50 -2.19"}}, "notes": ["In RPBE the top lies below the reactants or the products, so the barrier is only the rise to the higher of those."], "run_times": ["a search for a fragment's poses with the learned potential PET-MAD (116 atoms): 1,970 s on 16 vCPUs (Intel Xeon).", "a search for a step's saddles with the learned potential PET-MAD (116 atoms): 2,102 s on 16 vCPUs (Intel Xeon).", "rev-vdW-DF2 search for a saddle and its ends in our DFT code, with the learned potential PET-MAD choosing the steps, 2 runs (116 atoms): 6,059 to 14,004 s each on 16 vCPUs (Intel Xeon).", "rev-vdW-DF2 relaxation of a slab in our DFT code (108 atoms): 56 s on 16 vCPUs (AMD EPYC).", "rev-vdW-DF2 single point on a slab in our DFT code, with a search for lower electronic states, 2 runs (108 atoms): 44 to 733 s each on 16 vCPUs (AMD EPYC, Intel Xeon).", "r²SCAN+rVV10 single point on a slab in our DFT code, with a search for lower electronic states, 2 runs (108 to 116 atoms): 206 to 309 s each on 16 vCPUs (AMD EPYC).", "optB88-vdW single point on a slab in our DFT code, with a search for lower electronic states, 2 runs (108 to 116 atoms): 107 to 336 s each on 16 vCPUs (Intel Xeon).", "RPBE single point on a slab in our DFT code, with a search for lower electronic states, 2 runs (108 to 116 atoms): 61 to 122 s each on 16 vCPUs (AMD EPYC, Intel Xeon).", "searches for saddles and their ends with a learned potential, and not DFT (116 atoms): 44 s on one shared H100.", "rev-vdW-DF2 single point on a slab in our DFT code, with a search for lower electronic states (116 atoms): 369 s on 32 vCPUs (AMD EPYC).", "rev-vdW-DF2 force constants of an adsorbate by finite differences in our DFT code, 2 runs (116 atoms): 1,022 to 1,196 s each on 16 vCPUs (AMD EPYC)."]}